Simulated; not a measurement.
{"formula": "Zr3Zn5", "space_group": "Cmcm", "property": "relaxed structure and formation energy", "method": {"name": "r²SCAN", "program": "dft", "known_error": "On alloys and other crystals with few anions or none in our tests, it missed measured formation enthalpies by 0.05 eV per atom and volumes by 1.5% on average. Its competing phases and elements may have used any of our builds. Put on one zero, their energies agreed within 0.13 meV per atom in nine of ten, but about one magnetic run in fifty ended in another state."}, "notes": ["A learned potential took the relaxation's first steps, and DFT finished it. No distortion of lower symmetry was looked for, except any that an order of spins or orbitals brings, so the crystal may be unstable against one.", "The hull is built from a list of measured and predicted phases of these elements, in the same method. Most of those were relaxed by a learned potential and then loosely by DFT, which in a few left the potential's cell as it was.", "In our tests the cohesive energies of 22 transition metals missed by 0.4 eV per atom on average, and a compound carries its elements' errors in proportion.", "The states at the Fermi level are averaged over about 0.1 eV.", "A label such as Zr1 counts that element's sites, in the structure's order.", "The formation energy is relative to ω-Zr (lower in r²SCAN than its usual form) and hcp Zn.", "Our list of phases has no other structure of this formula, so none was compared."], "values": {"formation_energy_eV_per_atom": -0.316, "energy_above_hull_meV_per_atom": 45, "cohesive_energy_eV_per_atom": 3.37, "band_gap_eV": 0.0, "states_at_fermi_level_per_eV_per_atom": 0.61, "unenhanced_sommerfeld_coefficient_mJ_per_K2_per_mol_of_atoms": 1.44, "density_g_per_cm3": 7.16, "volume_Å3_per_atom": 17.41, "magnetic_order": "none", "dimensions_of_bonding": 3, "is_polar": false, "nearest_neighbours_Å": {"Zn–Zn": 2.54, "Zr–Zn": 2.71}, "neighbours": {"Zr1": "9 Zn at 2.71 to 3.00 Å and 4 Zr at 3.66 Å", "Zr2": "10 Zn at 2.80 to 3.08 Å and 5 Zr (2 at 3.51, 1 at 3.55 and 2 at 3.66 Å)", "Zn1": "6 Zn (2 at 2.54, 2 at 2.66 and 2 at 3.07 Å) and 5 Zr (1 at 2.71 and 4 at 2.93 Å)", "Zn2": "4 Zn (1 at 2.57, 2 at 2.64 and 1 at 2.66 Å) and 6 Zr at 2.77 to 2.95 Å", "Zn3": "4 Zn (1 at 2.54, 2 at 2.64 and 1 at 3.07 Å) and 6 Zr at 2.78 to 3.08 Å"}, "lowest_mixture_of_other_formulas": [{"formula": "ZrZn2", "space_group": "Fd-3m", "share_of_atoms": 0.75, "formation_energy_eV_per_atom": -0.374, "structure_is_from": "the Materials Project"}, {"formula": "ZrZn", "space_group": "Pm-3m", "share_of_atoms": 0.25, "formation_energy_eV_per_atom": -0.322, "structure_is_from": "the Materials Project"}], "energy_above_that_mixture_meV_per_atom": 45}, "structure": {"cell": {"a": 8.866, "b": 6.797, "c": 9.245}, "sites": [["Zr", "4c", 0, 0.145, 0.25], ["Zr", "8e", 0.2997, 0, 0], ["Zn", "4c", 0, 0.5441, 0.25], ["Zn", "8f", 0, 0.1773, 0.5485], ["Zn", "8g", 0.2095, 0.799, 0.25]], "relaxed_in": "r²SCAN", "before_relaxation": {"source": "a calculated one from the Alexandria database", "space_group": "Cmcm", "cell": {"a": 8.949, "b": 6.846, "c": 9.303}, "sites": [["Zr", "4c", 0, 0.1373, 0.25], ["Zr", "8e", 0.2974, 0, 0], ["Zn", "4c", 0, 0.5362, 0.25], ["Zn", "8f", 0, 0.1812, 0.5471], ["Zn", "8g", 0.2118, 0.7953, 0.25]]}}, "notes_on_the_results": {"notes": ["The relaxed crystal is itself among the listed phases, one from Alexandria.", "No lower state came from starting with parallel or opposed spins."]}, "run_times": {"relaxation_and_ground_state": ["The learned potential PET-MAD, first guess at the structure, which DFT may not use (16 atoms): 10 s on 4 vCPUs (Intel Xeon).", "r²SCAN single point, 2 runs (16 atoms): 11 s (144 k-points, light settings) and 12 s (32 k-points, spin-polarised) on 4 vCPUs (AMD EPYC).", "r²SCAN single point, 9 runs: from 7 s (16 atoms, 144 k-points, spin-polarised, light settings) to 33 s (32 atoms, 72 k-points, spin-polarised, light settings) on 16 vCPUs (AMD EPYC), summing to 2.1 min.", "r²SCAN relaxation (16 atoms, 144 k-points, 5 steps): 16 s on 16 vCPUs (AMD EPYC).", "r²SCAN single point with band energies (16 atoms, 144 k-points, bands at 140 k-points): 11 s on 16 vCPUs (AMD EPYC).", "Together these used 44 vCPU-minutes."]}}